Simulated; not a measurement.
{"formula": "AgBi2CuO2Se2", "space_group": "P-4m2", "property": "phonon spectrum", "method": {"name": "harmonic phonons by finite displacements in r²SCAN", "program": "Our DFT code for the forces and phonopy 4.13 for the interpolation, with our own scripts for the force constants and sums", "known_error": "In our tests of r²SCAN, 11 of 136 crystals with a measured structure had an imaginary mode, and in 7 crystals whose lowest mode was at 20i to 73i cm⁻¹, VASP's lay within 9 cm⁻¹ of it."}, "notes": ["The force constants are from frozen waves at 6 distinct wavevectors, on a superlattice that is at least 7 Å across.", "The LO–TO splitting is from Born charges and ε∞ found by perturbation theory in our DFT code with r²SCAN.", "The optical frequencies at Γ are without the shift of the longitudinal modes.", "The zone's boundary is listed only where a wave doubles the cell.", "The dispersion's lines are in the reciprocal axes of the conventional cell, and run from Γ up to the wave that doubles the primitive cell. A point with * is interpolated, which is least sure for the lowest branches, and can make a real mode imaginary. At ζ = 0 the longitudinal modes have their shift for that direction. On a superlattice under 10 Å across, a low mode with * can be off by half or more, as one was in our test of HfVGe.", "A negative frequency is an imaginary one.", "The vibrations are calculated without spin–orbit coupling, which can shift them with such heavy atoms.", "The remaining notes are on the crystal's structure and ground state.", "r²SCAN binds monovalent Cu in oxides too weakly against divalent Cu and the metal, by about 0.1 eV for each Cu atom in our test against measurement. So it makes Cu₂O unstable against CuO and Cu, though the real one is stable.", "The ground state's two gaps alone don't show whether spin–orbit coupling has inverted the bands.", "r²SCAN puts Cu's and Ag's filled d levels too high, so such a compound's gap is typically 0.6 to 1.1 eV too narrow, and can close.", "With spin–orbit coupling a gap in r²SCAN is usually too narrow, unless the bands are inverted, so it needn't be nearer the real one than the gap without."], "caution": "Some of these results are doubtful; see the notes after them.", "structure": {"cell": {"a": 3.949, "c": 9.36}, "sites": [["Ag", "1a", 0, 0, 0], ["Bi", "2g", 0, 0.5, 0.367], ["Cu", "1b", 0.5, 0.5, 0], ["O", "1c", 0.5, 0.5, 0.5], ["O", "1d", 0, 0, 0.5], ["Se", "2g", 0, 0.5, 0.8104]], "relaxed_in": "r²SCAN", "starting_structure": "a calculated one from the Open Quantum Materials Database"}, "values": {"has_imaginary_modes": true, "most_imaginary_frequency_cm-1": -46, "most_imaginary_at": "Γ", "highest_frequency_cm-1": 492, "optical_frequencies_at_gamma_cm-1": [-46, -46, 35, 35, 42, 60, 60, 79, 97, 97, 140, 140, 144, 147, 171, 243, 243, 355, 409, 409, 412], "highest_longitudinal_frequency_at_gamma_cm-1": 491, "frequencies_at_zone_boundary_cm-1": {"Z": [-43, -43, 23, 23, 38, 38, 53, 60, 65, 65, 68, 99, 99, 137, 137, 151, 168, 180, 244, 244, 354, 408, 408, 492], "A": [-29, -29, 43, 60, 65, 65, 83, 83, 99, 99, 107, 123, 150, 150, 162, 162, 166, 176, 236, 236, 285, 287, 448, 448], "M": [-28, -28, 39, 59, 63, 65, 83, 83, 100, 100, 107, 123, 149, 151, 163, 163, 168, 176, 236, 236, 285, 287, 452, 452], "X": [38, 52, 53, 55, 55, 57, 61, 63, 68, 82, 91, 105, 136, 138, 138, 151, 161, 172, 336, 336, 350, 351, 383, 384], "R": [41, 50, 52, 56, 56, 57, 63, 64, 70, 82, 91, 107, 134, 138, 139, 151, 161, 174, 336, 336, 350, 350, 385, 386]}, "dispersion_cm-1": {"(ζ, 0, 0)": {"ζ = 0": [-46, -13, 0, 0, 0, 35, 42, 59, 60, 79, 85, 97, 110, 140, 144, 147, 150, 171, 243, 355, 355, 409, 409, 412], "ζ = 1/8*": [-38, -5, 23, 24, 40, 41, 46, 60, 61, 86, 92, 96, 108, 140, 143, 145, 155, 166, 254, 352, 363, 398, 405, 405], "ζ = 1/4*": [2, 22, 39, 40, 48, 49, 59, 62, 74, 93, 93, 104, 113, 133, 139, 149, 158, 165, 282, 346, 368, 375, 395, 397], "ζ = 3/8*": [36, 41, 46, 49, 54, 57, 59, 61, 78, 87, 93, 105, 129, 134, 138, 151, 159, 170, 317, 339, 344, 377, 381, 388], "ζ = 1/2": [38, 52, 53, 55, 55, 57, 61, 63, 68, 82, 91, 105, 136, 138, 138, 151, 161, 172, 336, 336, 350, 351, 383, 384]}, "(ζ, ζ, 0)": {"ζ = 0": [-46, -13, 0, 0, 0, 35, 42, 59, 60, 79, 85, 97, 110, 140, 144, 147, 150, 171, 243, 355, 355, 409, 409, 412], "ζ = 1/8*": [-41, -12, 28, 40, 44, 53, 56, 60, 77, 89, 90, 97, 106, 140, 145, 151, 152, 162, 240, 349, 383, 385, 390, 414], "ζ = 1/4*": [-33, 8, 40, 53, 58, 62, 82, 86, 91, 96, 100, 108, 112, 135, 156, 157, 158, 162, 236, 330, 337, 338, 422, 428], "ζ = 3/8*": [-31, 27, 44, 47, 57, 61, 87, 91, 96, 98, 105, 117, 140, 146, 159, 161, 164, 173, 236, 272, 299, 301, 445, 445], "ζ = 1/2": [-28, -28, 39, 59, 63, 65, 83, 83, 100, 100, 107, 123, 149, 151, 163, 163, 168, 176, 236, 236, 285, 287, 452, 452]}, "(0, 0, ζ)": {"ζ = 0": [-46, -46, 0, 0, 0, 35, 35, 60, 60, 61, 89, 97, 97, 140, 140, 147, 171, 179, 243, 243, 355, 409, 409, 491], "ζ = 1/8*": [-45, -45, 10, 10, 15, 36, 36, 60, 60, 61, 87, 98, 98, 140, 140, 148, 171, 179, 244, 244, 355, 409, 409, 492], "ζ = 1/4*": [-44, -44, 18, 18, 30, 36, 36, 62, 62, 62, 81, 98, 98, 138, 138, 149, 170, 180, 244, 244, 355, 409, 409, 492], "ζ = 3/8*": [-43, -43, 22, 22, 38, 38, 44, 61, 64, 64, 73, 98, 98, 137, 137, 151, 169, 180, 244, 244, 354, 408, 408, 492], "ζ = 1/2": [-43, -43, 23, 23, 38, 38, 53, 60, 65, 65, 68, 99, 99, 137, 137, 151, 168, 180, 244, 244, 354, 408, 408, 492]}}, "density_of_states": {"bin_width_cm-1": 25, "percent_of_modes": [2, 11, 14, 16, 6, 9, 14, 0, 0, 2, 2, 2, 3, 5, 2, 3, 4, 3, 0, 0], "percent_imaginary": 3.3}, "mean_frequency_cm-1": null, "zero_point_energy_meV_per_atom": null, "vibrational_entropy_J_per_K_mol_atoms": null, "isochoric_heat_capacity_J_per_K_mol_atoms": null}, "ground_state": {"method": "r²SCAN", "program": "our DFT code", "energy_above_hull_meV_per_atom": 27, "magnetic_order": "none"}, "notes_on_the_results": {"notes": ["There are imaginary modes at 4 of the 6 wavevectors that were calculated. The lowest calculated mode is 46i cm⁻¹ at Γ. It has 64% of its kinetic energy on Se, 16% on Ag and 15% on Cu, and moves the atoms mostly perpendicular to c. Se moves furthest. So the crystal would distort at 0 K, unless zero-point motion prevents it. Heat can make such a structure stable, which harmonic phonons can't show.", "The sums over the modes don't count as values, since they need every mode to be real. With every imaginary mode, which is 3.3% of all, taken as a real one of the same size, the sums over the zone give a mean frequency of 157 cm⁻¹, a zero-point energy of 29.2 meV per atom, and at 298 K an entropy of 40.8 and a heat capacity of 23.3 J/(K·mol of atoms). The lowest gap in the spectrum runs from 180 to 236 cm⁻¹."]}, "run_times": {"this_property": ["Our DFT code, r²SCAN single point (8 atoms, 512 k-points): 37 s on 4 vCPUs (Intel Xeon).", "Our DFT code, r²SCAN single point, 41 runs: from 20 s (8 atoms, 512 k-points) to 47 s (16 atoms, 256 k-points) on 16 vCPUs (AMD EPYC), summing to 22 min.", "Our DFT code, r²SCAN DFPT permittivity and Born charges with their ground state (8 atoms, 144 k-points, 486-point k-mesh for the density and further k-points of its own for the field's response): 85 s on 16 vCPUs (AMD EPYC).", "phonopy, phonon spectrum and thermal properties from given force constants (8 atoms): 3 s on 4 vCPUs (AMD EPYC).", "phonopy, phonon density of states from given force constants (8 atoms): 2 s on 4 vCPUs (AMD EPYC).", "phonopy, phonon dispersion from given force constants (8 atoms): 2 s on 4 vCPUs (AMD EPYC).", "Together these used 6.2 vCPU-hours."]}}